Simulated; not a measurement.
{"formula": "Sr3MgIr8", "space_group": "R3m", "property": "electric field gradients and quadrupole couplings", "method": {"name": "r²SCAN", "program": "dft", "known_error": "These runs use's own PAW data, which differ from the ground state's."}, "notes": ["The gradients are for atoms at rest. Vzz is the tensor's principal value of largest size. A coupling is the size of eQVzz/h, for the isotope's tabulated quadrupole moment Q (Stone, IAEA, INDC(NDS)-0833, 2021). A site's number counts its element's sites in the structure's order.", "Spin–orbit coupling is left out, which can move the gradients at and beside Ir. In our tests it moved some heavy elements' by next to nothing, and Bi's in Bi₂Se₃ by over half."], "caution": "Some of these results are doubtful; see the notes after them.", "structure": {"cell": {"a": 5.414, "c": 26.066}, "sites": [["Sr", "3a", 0, 0, 0], ["Sr", "3a", 0, 0, 0.1255], ["Sr", "3a", 0, 0, 0.4998], ["Mg", "3a", 0, 0, 0.6245], ["Ir", "3a", 0, 0, 0.3116], ["Ir", "3a", 0, 0, 0.8117], ["Ir", "9b", 0.1624, 0.8376, 0.8987], ["Ir", "9b", 0.1714, 0.8286, 0.3916]], "relaxed_in": "r²SCAN", "starting_structure": "a calculated one from the Alexandria database"}, "values": {"sites": {"Sr1": {"Vzz_1e21_V_per_m2": 2.58, "asymmetry": 0.0, "isotope": "87Sr", "quadrupole_coupling_size_MHz": 19.1, "highest_NQR_line_MHz": 3.18}, "Sr2": {"Vzz_1e21_V_per_m2": -0.05, "asymmetry": 0.0, "isotope": "87Sr", "quadrupole_coupling_size_MHz": 0.333, "highest_NQR_line_MHz": 0.056}, "Sr3": {"Vzz_1e21_V_per_m2": -1.95, "asymmetry": 0.0, "isotope": "87Sr", "quadrupole_coupling_size_MHz": 14.4, "highest_NQR_line_MHz": 2.39}, "Mg": {"Vzz_1e21_V_per_m2": -0.25, "asymmetry": 0.0, "isotope": "25Mg", "quadrupole_coupling_size_MHz": 1.18, "highest_NQR_line_MHz": 0.355}, "Ir1": {"Vzz_1e21_V_per_m2": -18.8, "asymmetry": 0.0, "Vzz_axis": "along c", "isotope": "191Ir", "quadrupole_coupling_size_MHz": 370, "highest_NQR_line_MHz": 185}, "Ir2": {"Vzz_1e21_V_per_m2": -10.7, "asymmetry": 0.0, "Vzz_axis": "along c", "isotope": "191Ir", "quadrupole_coupling_size_MHz": 210, "highest_NQR_line_MHz": 105}, "Ir3": {"Vzz_1e21_V_per_m2": -15.3, "asymmetry": 0.05, "Vzz_axis": "at 33° to its shortest bond (to Ir)", "isotope": "191Ir", "quadrupole_coupling_size_MHz": 302, "highest_NQR_line_MHz": 151}, "Ir4": {"Vzz_1e21_V_per_m2": -18.0, "asymmetry": 0.07, "Vzz_axis": "at 34° to its shortest bond (to Ir)", "isotope": "191Ir", "quadrupole_coupling_size_MHz": 355, "highest_NQR_line_MHz": 178}}}, "ground_state": {"method": "r²SCAN", "program": "dft", "energy_above_hull_meV_per_atom": 89, "magnetic_order": "none"}, "notes_on_the_results": {"notes": ["By Löwdin's projections in the DFT code, Ir1's d orbitals hold 7.95 electrons, and dxy + dx²−y² − (dxz + dyz)/2 − dz² is +0.32, with z along the axis of Vzz; Ir3's d orbitals hold 8.01 electrons, and dxy + dx²−y² − (dxz + dyz)/2 − dz² is +0.40, with z along the axis of Vzz; Ir4's d orbitals hold 8.00 electrons, and dxy + dx²−y² − (dxz + dyz)/2 − dz² is +0.38, with z along the axis of Vzz. These counts move charge from anions to cations, so they compare only between sites with like neighbours, and to about 0.03 electron. A positive imbalance makes Vzz more positive, but uneven p orbitals, which aren't counted, often outweigh it.", "The gradient at Ir1, Ir2, Ir3 and Ir4 is less sure than the known error says.", "At Sr1, Sr2, Sr3 and Mg, a coarser mesh of k-points may change the gradient by up to a quarter, or by 0.04 × 10²¹ V/m² where it is small.", "The remaining notes are on the crystal's structure and ground state.", "Spin–orbit coupling takes the ground state's density of states at the Fermi level from 0.74 to 0.97 per eV per atom. So large a change may come from a sharp peak, and is then unreliable."]}, "run_times": {"this_property": ["r²SCAN single point with electric field gradients (12 atoms, 864 k-points): 2.2 min on 4 vCPUs (Intel Xeon).", "r²SCAN single point with electric field gradients on a coarser k-mesh as a check (12 atoms, 500 k-points): 64 s on 4 vCPUs (Intel Xeon).", "r²SCAN single point (12 atoms, 500 k-points): 74 s on 4 vCPUs (Intel Xeon).", "Together these used 18 vCPU-minutes."]}}